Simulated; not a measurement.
{"material": "amorphous Hf₆₄Zr₂₇Si₉ oxide", "family": "optical oxide films and glasses", "design": {"base": "Hf", "second": "Zr", "second_percent": 27, "third": "Si", "third_percent": 9, "fourth": null, "fourth_percent": 0}, "nominal_atomic_percent": {"Hf": 21.33, "O": 66.67, "Si": 3.0, "Zr": 9.0}, "method": "One cell of this glass, which learned potentials quenched from the melt and DFT then relaxed. One cell's values scatter about the glass's. Springs kept the hot anions from pairing. So fast a quench leaves more disorder than a real glass has, and the composition may really crystallise or unmix. VASP then calculated the cells in r²SCAN+rVV10 at one k-point, without spin. A cell counts as relaxed if no force is over 0.15 eV/Å. A learned potential proposes how the ions follow a strain or a field, and directions in which it slides are pinned. That can leave one cell's modulus a fifth too high. The moduli are Voigt's averages, an upper bound. Neighbours are counted within 1.32 times the cation's usual distance to its three nearest anions, and their means are over the cations. The mean bond length averages each kind of bond's median. The formation energy is from the elements' crystals and molecules, whose runs had their own cutoff and k-meshes, with no correction. The electrons' responses are plain r²SCAN's. The spectrum is of independent electrons on a finer mesh, with the empty bands raised by HSE06's shift. Tauc's line is fitted where α is 30,000 to 200,000 per cm, and no gap is given where it ends well below the cells' lowest transitions. The index is at 633 nm, from ε∞ in a finite field, with that spectrum's dispersion.", "check_against_measurements": {"summary": "Against measurements on dense films and bulk glasses of oxides and oxynitrides, this method's mean error, and its root-mean-square error in a change, were: density 1% low and 5% (45 cases); Young's modulus 18% low and 21% (29 cases); index 1% high and 3% (34 cases); dielectric constant κ 3% low and 37% (76 cases); Tauc gap 13% low and 23% (31 cases, and 1 with no value). Over amorphous materials of all sorts, they were 1% high and 2% for 50 bond lengths, and 1% high and 13% for 53 coordination numbers. No formation energy or thermal conductivity was compared.", "properties": {"density": {"bar": "met", "least_change_taken_as_resolved": "12%"}, "Young's modulus": {"bar": "missed, with an error in a change of 21% (23% among films), against a bar of 11% and 64% for predicting no change", "least_change_taken_as_resolved": "26%"}, "refractive index": {"bar": "missed, with an error in a change of 4.1% among films, against a bar of 3.5% and 19% for predicting no change", "least_change_taken_as_resolved": "7%"}, "dielectric constant κ": {"bar": "missed, with an error in a change of 37% (45% among films), against a bar of 15% and 90% for predicting no change", "least_change_taken_as_resolved": "57%"}, "Tauc gap": {"bar": "missed, with an error in a change of 23%, against a bar of 9% and 39% for predicting no change", "least_change_taken_as_resolved": "26%"}, "mean bond length": {"bar": "missed, with an error in a change of 2.7% among films, against a bar of 2% and 22% for predicting no change", "least_change_taken_as_resolved": "4%"}, "mean coordination number": {"bar": "missed, with an error in a change of 13% (15% among films), against a bar of 10% and 69% for predicting no change", "least_change_taken_as_resolved": "17%"}}}, "atoms_in_the_cell": {"Hf": 21, "O": 66, "Si": 3, "Zr": 9}, "density_g_per_cm3": 7.985, "youngs_modulus_gpa": 132.797, "mean_coordination": 6.364, "mean_bond_length_angstrom": 2.092, "formation_energy_ev_per_atom": -3.629, "bulk_modulus_gpa": 120.104, "shear_modulus_gpa": 50.465, "failures": [], "structure_from_the_learned_potential": {"cubic_cell_side_angstrom": 10.619, "positions_angstrom": {"Hf": [[9.916, 2.204, 5.622], [3.745, 2.842, 6.911], [7.685, 9.64, 1.126], [2.564, 1.657, 4.055], [6.369, 4.453, 8.685], [7.925, 4.692, 3.163], [8.597, 1.328, 8.48], [5.262, 10.259, 7.013], [7.796, 8.751, 8.626], [0.468, 1.526, 0.635], [5.419, 9.317, 3.722], [8.042, 9.269, 5.308], [7.866, 1.491, 3.07], [4.541, 4.201, 3.26], [2.357, 8.785, 4.832], [2.554, 7.133, 1.947], [0.582, 4.171, 8.527], [10.49, 10.135, 3.091], [8.769, 3.99, 0.152], [9.257, 5.664, 6.279], [10.182, 7.024, 2.692]], "O": [[2.667, 8.705, 0.672], [4.125, 9.546, 5.399], [9.503, 8.732, 1.502], [9.531, 8.525, 4.071], [5.409, 6.187, 8.215], [9.609, 5.65, 4.225], [1.046, 2.926, 4.938], [3.839, 5.495, 1.573], [8.22, 10.499, 9.863], [0.971, 0.055, 9.558], [2.181, 2.323, 0.181], [4.289, 0.497, 0.304], [6.509, 0.841, 1.563], [2.808, 1.213, 6.088], [7.409, 7.951, 10.489], [8.84, 5.724, 1.727], [3.442, 10.141, 8.185], [3.932, 3.036, 4.865], [1.986, 2.6, 8.053], [2.132, 5.025, 9.687], [7.471, 9.938, 3.206], [7.401, 4.95, 5.224], [4.472, 7.241, 10.267], [5.885, 8.634, 1.722], [10.284, 1.099, 7.257], [9.897, 3.807, 6.906], [6.632, 8.331, 6.936], [7.842, 2.398, 6.317], [6.912, 5.166, 10.475], [8.06, 10.316, 7.282], [1.186, 8.317, 3.112], [1.511, 10.513, 4.261], [5.187, 1.546, 7.416], [7.764, 3.183, 1.82], [0.398, 5.904, 7.371], [1.279, 9.391, 6.577], [4.238, 5.661, 4.718], [2.911, 4.895, 6.948], [6.556, 7.825, 4.577], [0.869, 10.308, 1.357], [7.65, 5.704, 7.507], [1.26, 5.724, 2.887], [10.005, 2.402, 9.632], [4.469, 3.925, 9.208], [2.031, 7.796, 8.882], [3.916, 7.195, 6.675], [9.175, 0.736, 1.78], [3.726, 8.105, 3.346], [5.833, 9.537, 8.942], [5.655, 3.976, 6.66], [6.139, 5.489, 2.639], [2.672, 3.477, 2.753], [9.173, 7.742, 6.562], [9.165, 3.074, 3.881], [1.778, 6.866, 5.373], [0.743, 7.019, 0.9], [6.365, 10.503, 5.247], [9.226, 0.528, 4.565], [0.888, 1.713, 2.72], [7.573, 2.911, 9.243], [9.821, 5.071, 9.563], [10.442, 3.495, 1.267], [9.873, 8.452, 9.066], [6.412, 3.005, 4.088], [4.828, 2.849, 1.54], [4.259, 0.654, 2.997]], "Si": [[3.096, 6.057, 5.811], [6.799, 3.417, 5.642], [4.927, 1.207, 1.584]], "Zr": [[0.435, 7.891, 7.556], [0.639, 8.815, 0.03], [4.037, 9.423, 9.946], [6.006, 6.554, 6.252], [6.018, 6.722, 0.868], [0.598, 3.836, 3.091], [3.341, 3.806, 0.293], [1.648, 0.549, 7.743], [3.434, 6.292, 8.69]]}}, "structure_relaxed_by_dft": {"cubic_cell_side_angstrom": 10.589, "positions_angstrom": {"Hf": [[9.906, 2.186, 5.605], [3.746, 2.846, 6.918], [7.677, 9.615, 1.103], [2.568, 1.649, 4.059], [6.34, 4.455, 8.657], [7.916, 4.67, 3.153], [8.556, 1.323, 8.434], [5.263, 10.23, 6.995], [7.77, 8.705, 8.601], [0.446, 1.508, 0.636], [5.402, 9.305, 3.696], [8.022, 9.246, 5.278], [7.842, 1.472, 3.078], [4.537, 4.18, 3.259], [2.364, 8.753, 4.829], [2.562, 7.115, 1.931], [0.563, 4.146, 8.528], [10.479, 10.1, 3.082], [8.722, 3.97, 0.145], [9.23, 5.635, 6.261], [10.163, 6.998, 2.683]], "O": [[2.658, 8.693, 0.669], [4.128, 9.537, 5.375], [9.484, 8.706, 1.496], [9.506, 8.488, 4.051], [5.375, 6.187, 8.176], [9.608, 5.606, 4.208], [1.06, 2.921, 4.938], [3.855, 5.479, 1.58], [8.199, 10.473, 9.829], [0.94, 0.08, 9.545], [2.156, 2.337, 0.199], [4.267, 0.542, 0.28], [6.497, 0.837, 1.562], [2.816, 1.214, 6.09], [7.397, 7.913, 10.463], [8.795, 5.728, 1.716], [3.447, 10.106, 8.172], [3.938, 3.031, 4.862], [1.981, 2.59, 8.05], [2.122, 5.017, 9.66], [7.455, 9.891, 3.188], [7.392, 4.919, 5.209], [4.431, 7.191, 10.259], [5.831, 8.648, 1.676], [10.256, 1.076, 7.238], [9.865, 3.782, 6.891], [6.598, 8.322, 6.903], [7.831, 2.377, 6.314], [6.869, 5.152, 10.453], [8.021, 10.284, 7.254], [1.196, 8.291, 3.109], [1.526, 10.481, 4.256], [5.201, 1.548, 7.405], [7.74, 3.169, 1.816], [0.383, 5.877, 7.363], [1.301, 9.365, 6.556], [4.234, 5.652, 4.711], [2.898, 4.88, 6.926], [6.531, 7.801, 4.55], [0.882, 10.27, 1.357], [7.617, 5.699, 7.483], [1.282, 5.707, 2.869], [9.967, 2.406, 9.599], [4.442, 3.889, 9.141], [1.996, 7.787, 8.86], [3.871, 7.201, 6.638], [9.152, 0.728, 1.773], [3.728, 8.072, 3.341], [5.829, 9.503, 8.929], [5.64, 3.974, 6.64], [6.13, 5.479, 2.66], [2.671, 3.454, 2.752], [9.138, 7.713, 6.52], [9.144, 3.048, 3.876], [1.737, 6.84, 5.362], [0.748, 6.994, 0.899], [6.358, 10.495, 5.212], [9.196, 0.511, 4.559], [0.883, 1.7, 2.726], [7.547, 2.917, 9.203], [9.786, 5.078, 9.556], [10.389, 3.479, 1.272], [9.837, 8.438, 9.022], [6.402, 2.977, 4.076], [4.835, 2.865, 1.534], [4.251, 0.666, 2.979]], "Si": [[3.066, 6.035, 5.785], [6.781, 3.391, 5.634], [4.922, 1.224, 1.567]], "Zr": [[0.422, 7.866, 7.509], [0.622, 8.783, 0.019], [4.047, 9.406, 9.946], [5.964, 6.539, 6.211], [5.992, 6.693, 0.9], [0.606, 3.82, 3.081], [3.335, 3.801, 0.282], [1.654, 0.546, 7.732], [3.404, 6.299, 8.666]]}}, "run_times": ["melt and quench on the learned potential PET-MAD-S 1.6 (with VASP's single points, to correct its pressure), 6 runs (99 to 102 atoms): 3,005 to 9,600 s each on 4 vCPUs (AMD EPYC, Intel Xeon).", "r²SCAN+rVV10 relaxation in VASP, 6 runs (99 to 102 atoms): 366 to 2,588 s each on 16 vCPUs (AMD EPYC, Intel Xeon).", "r²SCAN response to a field in VASP, 4 runs (99 to 102 atoms): 2,023 to 4,869 s each on 16 vCPUs (AMD EPYC).", "r²SCAN+rVV10 force constants in VASP, 4 runs (99 to 102 atoms): 608 to 1,123 s each on 16 vCPUs (AMD EPYC).", "r²SCAN+rVV10 elastic constants in VASP, 6 runs (99 to 102 atoms): 1,065 to 5,858 s each on 16 vCPUs (AMD EPYC).", "HSE06 levels in VASP, 4 runs (99 to 102 atoms): 205 to 376 s each on 16 vCPUs (AMD EPYC).", "r²SCAN optical spectrum in VASP, 4 runs (99 to 102 atoms): 604 to 1,173 s each on 16 vCPUs (AMD EPYC)."]}